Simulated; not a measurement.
{"step": "Al(N(CH3)2)2(Cp)* → Al(N(CH3)2)(Cp)* + N(CH3)2*", "abbreviations": {"Cp": "cyclopentadienyl, C5H5"}, "face": "Al₃Ta(110)", "about": "Part of a network of reactions for the thermal atomic layer deposition of Al3Ta on itself. The slab was cut from the crystal at rev-vdW-DF2's lattice (a = 3.846, c = 8.550 Å), and is 8.1 Å thick, with its lowest 57% of atoms held and Al outermost. In rev-vdW-DF2 it had the lowest surface energy of 23 endings of 9 low-index faces that aren't polar, each in its smallest cell, at chemical potentials midway between those of the film's equilibria with its two neighbouring solids. In rev-vdW-DF2's tests of this slab with Cl, CO and an adatom, a finer k-mesh than the energies' moved an energy of adsorption by up to 0.01 eV (0.7%), a wider cell (where the site was the same) by 0.01 eV (0.6%), and more held layers by 0.04 eV (2.3%), where the percentages are of those energies' mean size.", "method": "Plane-wave PAW DFT in our DFT code. rev-vdW-DF2 made the structures and vibrations, from starts that learned potentials proposed, and r²SCAN+rVV10, optB88-vdW and RPBE are single points on those structures. optB88-vdW is close kin to rev-vdW-DF2, so their agreement shows little, and RPBE has no dispersion, so it binds large fragments too weakly. A star marks what is adsorbed. Each fragment is alone in its cell on a clean face, where a film that grows is crowded and rough. Energies are electronic, with no zero-point energy unless they say so. The slab is Al88Ta24, with its lowest 64 atoms held, in a cell of 1.86 nm² by 27.5 Å, with a dipole correction. Its k-mesh is 2×2 shifted for structures and 3×3 shifted for energies, which are extrapolated from a Gaussian smearing of 0.2 eV. Each energy had a search for lower electronic states. rev-vdW-DF2's also tested for a magnet, and the other methods have spin only where it found one. Wavenumbers are with the slab held still, so by the reduced mass the stretch of a bond to one of its atoms is too low, by up to about half where that atom is much the lighter. Reactants and products are each at their lowest found, and apart, from runs that aren't among those timed here. Free molecules and solids were relaxed in rev-vdW-DF2 too, in cells and meshes of their own, and each method has one cutoff for them and the slab. Atoms count as bonded within 1.22 times the sum of their covalent radii plus 0.1 Å, and hollows of different stacking aren't told apart.", "search": "The learned potential PET-MAD began 18 scans and 40 guesses with the bonds half made, and refined the lowest, which it also tried at 24 other places. Another learned potential climbed from 32 copies of the lowest tops. DFT tried 1 of the lowest paths, and a lower one may exist. Moves between sites and conformers are taken to be faster than the step. One calculator jumped between all these structures, which is the likely cause of any warning on its trajectory's energy.", "known_errors": ["Against 15 barriers of small molecules on Ru, Rh, Ir and NiAl, derived from measurements (three are those of functionals that match molecular beams, one of them RPBE), the mean absolute error was 0.41 eV (46% of the mean size) in rev-vdW-DF2, 0.50 (55%) in r²SCAN+rVV10, 0.35 (39%) in optB88-vdW and 0.16 (18%) in RPBE. On average rev-vdW-DF2 put the 7 from the gas 0.56 eV (77%) too low, the 5 splittings on the surface 0.29 eV (31%) too low and the 3 recombinations 0.28 eV (22%) too high. In rev-vdW-DF2, 29 differences between them of over 0.2 eV (0.87 on average) were 58% off, and 86% had the right sign. So rev-vdW-DF2 missed our pass mark (0.2 eV and 25%, with differences under 50% off and 85% right in sign). RPBE met it. Trends between faces are barely tested. No measured case had a halogen, a precursor or a large ligand, or was on Mo or a silicide.", "In all 26 whole reactions that were checked against tabulated enthalpies (of metal halides, carbonyls and RuO₄), all four methods put the way from the gaseous precursor to the film too far uphill, by a mean 1.6 to 1.9 eV a molecule (47% to 57% of the mean size). Their spread doesn't show this error, and how it's shared among the steps is unknown.", "A random 162 steps were searched again on PET-MAD alone, about three times as hard and from another seed. In rev-vdW-DF2 its top was over 0.1 eV lower (about 14% of a typical barrier) in 24, and that much higher in 11. Only 10 of the lower ones were converged saddles that lead to the products, and those were at most 0.5 eV lower.", "As a test of the program alone, VASP made r²SCAN+rVV10 single points on the same structures for 1099 steps of smaller fragments without spin. Its barriers differed from our DFT code's by a mean 0.004 eV (0.6% of their mean size), and by at most 0.03."], "outcome": "The top is a saddle that was converged on DFT's forces, with a negative curvature along its mode. DFT relaxations from its two sides gave the structures before and after it. Those could stop at 0.05 eV/Å, so either may be a shelf and no true minimum.", "top_above_the_reactants_eV": {"rev-vdW-DF2": 0.59, "r²SCAN+rVV10": 0.65, "optB88-vdW": 0.6, "RPBE": 0.5, "range": "0.15 eV, 26% of their mean size (0.06 eV without RPBE)"}, "top_above_the_free_molecule_eV": {"rev-vdW-DF2": -2.49, "r²SCAN+rVV10": -2.59, "optB88-vdW": -2.47, "RPBE": -0.53, "range": "2.06 eV, 102% of their mean size (0.12 eV without RPBE)", "signs": "agree"}, "reaction_energy_eV": {"rev-vdW-DF2": -0.04, "r²SCAN+rVV10": -0.01, "optB88-vdW": -0.01, "RPBE": -0.38, "range": "0.37 eV, 336% of their mean size (0.03 eV without RPBE)", "signs": "too near zero to tell"}, "rates": {"about": "By transition-state theory, at kT/h over the highest in free energy of the top and the two sides, with no tunnelling, diffusion or count of equivalent paths. Where two fragments meet, a constant is per site, and is to be multiplied by both coverages. The adsorbate's atoms vibrate harmonically on a rigid slab, with imaginary modes and those under 50 cm⁻¹ raised to that, which understates the entropy of what is loosely bound.", "°C": [200, 300, 400], "forward": {"rev-vdW-DF2_zero_point_change_to_the_top_eV": -0.05, "rev-vdW-DF2_prefactor_over_the_top_at_300_°C_per_s": "1.1e+13", "log10_rate_constant_per_s": {"rev-vdW-DF2": [7.2, 8.3, 9.0], "r²SCAN+rVV10": [6.6, 7.8, 8.6], "optB88-vdW": [7.1, 8.2, 8.9], "RPBE": [8.2, 9.1, 9.7], "range": [1.6, 1.3, 1.1], "range_without_RPBE": [0.6, 0.5, 0.4]}}, "backward": {"rev-vdW-DF2_zero_point_change_to_the_top_eV": 0.0, "rev-vdW-DF2_prefactor_over_the_top_at_300_°C_per_s": "1.3e+12", "log10_rate_constant_per_s": {"rev-vdW-DF2": [5.4, 6.5, 7.4], "r²SCAN+rVV10": [5.2, 6.4, 7.2], "optB88-vdW": [5.6, 6.7, 7.5], "RPBE": [2.8, 4.4, 5.5], "range": [2.8, 2.3, 2.0], "range_without_RPBE": [0.4, 0.3, 0.3]}}, "from_the_gas": {"about": "Of an ideal gas that is trapped at every collision, and then either leaves or takes this step, on 15 sites a nm².", "collisions_per_site_and_s_at_10_Pa": [6000.0, 5500.0, 5000.0], "log10_chance_per_collision": {"rev-vdW-DF2": [0.0, 0.0, 0.0], "r²SCAN+rVV10": [0.0, 0.0, 0.0], "optB88-vdW": [0.0, 0.0, 0.0], "RPBE": [-2.9, -3.7, -4.3], "range": [2.9, 3.7, 4.3], "range_without_RPBE": [0.0, 0.0, 0.0]}}}, "in_rev-vdW-DF2": {"apart": {"Al(N(CH3)2)2(Cp)*": "Al to 2 Al and 1 Ta; N to 1 Al (×2)", "Al(N(CH3)2)(Cp)*": "Al to 4 Al and 1 Ta; N to 1 Al", "N(CH3)2*": "N to 2 Al"}, "along_the_path": {"before": {"eV_against_the_top_on_the_structures_mesh": -0.59, "parting_Al1–N15_Å": 2.0, "bonded": "Al to 2 Al and 1 Ta; N to 1 Al (×2)"}, "top": {"eV_against_the_top_on_the_structures_mesh": 0.0, "parting_Al1–N15_Å": 2.99, "bonded": "Al to 3 Al and 1 Ta; N to 1 Al (×2)"}, "after": {"eV_against_the_top_on_the_structures_mesh": -0.5, "parting_Al1–N15_Å": 3.78, "bonded": "Al to 3 Al and 1 Ta; N to 1 Al; N to 2 Al"}}, "at_the_top": {"bonds_to_the_slab_Å": {"Al1–Ta(s)": [2.65], "Al1–Al(s)": [2.72, 2.87, 3.04], "N6–Al(s)": [2.04], "N15–Al(s)": [1.92]}, "own_bonds_Å": {"Al1–N6": 1.98, "C2–N6": 1.48, "N6–C7": 1.48, "C11–N15": 1.46, "N15–C16": 1.46, "Al1–C20": 2.14, "C20–C22": 1.45, "C22–C24": 1.4, "C24–C26": 1.43, "C20–C28": 1.45, "C26–C28": 1.39}, "bader_charge_e": -1.24, "bader_charges_e": {"Al1": 1.24, "C2": 0.28, "N6": -1.5, "C7": 0.3, "C11": 0.32, "N15": -1.38, "C16": 0.32, "C20": -0.47, "C22": -0.13, "C24": -0.16, "C26": -0.13, "C28": -0.1}, "work_function_eV": {"clean": 4.01, "with_it": 3.42}, "d_band_centre_of_the_bonded_atoms_when_clean_eV": 0.47, "largest_move_of_a_slab_atom_Å": 0.2, "wavenumbers_cm-1": "159i 64 70 81 88 103 130 142 151 169 173 190 199 205 221 229 244 261 268 287 340 346 358 381 434 478 508 577 602 733 741 767 818 819 856 884 894 920 977 984 1021 1040 1045 1064 1070 1071 1094 1102 1114 1129 1132 1204 1216 1234 1306 1375 1381 1387 1397 1405 1410 1415 1418 1426 1435 1437 1445 1454 1456 1463 2840 2852 2866 2869 2889 2892 2919 2942 2980 2980 2986 3043 3064 3110 3122 3148 3153", "structure_Å": "Al1 0.00 0.00 1.48; C2 1.37 -2.29 2.64; H3 2.20 -1.88 2.05; H4 1.47 -1.95 3.69; H5 1.46 -3.39 2.65; N6 0.07 -1.88 2.09; C7 -0.99 -2.46 2.94; H8 -0.98 -2.02 3.95; H9 -0.83 -3.55 3.03; H10 -1.97 -2.30 2.49; C11 -2.78 1.37 2.58; H12 -3.76 1.88 2.73; H13 -2.18 2.03 1.94; H14 -2.31 1.29 3.58; N15 -2.95 0.07 1.95; C16 -3.86 -0.75 2.74; H17 -4.83 -0.23 2.89; H18 -3.45 -0.96 3.75; H19 -4.08 -1.70 2.24; C20 0.54 1.12 3.22; H21 -0.02 0.55 3.97; C22 1.97 0.93 3.00; H23 2.54 0.03 3.21; C24 2.50 2.13 2.51; H25 3.55 2.31 2.29; C26 1.46 3.11 2.48; H27 1.58 4.15 2.20; C28 0.28 2.52 2.93; H29 -0.66 3.03 3.08; Ta(s) -0.02 0.30 -1.15; Al(s) -0.23 -2.34 0.12; Al(s) -2.50 -0.48 0.16; Al(s) 2.43 1.13 0.04"}}, "notes": ["Whatever has over nine atoms other than H is in a wider cell than the rest. Each energy is taken against its own cell's clean slab.", "No barrier was sought between the gas and its adsorbed state."], "run_times": ["a search for a fragment's poses with the learned potential PET-MAD (141 atoms): 1,071 s on 16 vCPUs (AMD EPYC).", "a search for a step's saddles with the learned potential PET-MAD (141 atoms): 1,282 s on 16 vCPUs (AMD EPYC).", "rev-vdW-DF2 search for a saddle and its ends in our DFT code, with the learned potential PET-MAD choosing the steps (141 atoms): 1,022 s on 16 vCPUs (Intel Xeon).", "rev-vdW-DF2 relaxation of a slab in our DFT code (112 atoms): 74 s on 16 vCPUs (AMD EPYC).", "rev-vdW-DF2 single point on a slab in our DFT code, with a search for lower electronic states, 3 runs (112 to 141 atoms): 42 to 577 s each on 16 vCPUs (AMD EPYC).", "r²SCAN+rVV10 single point on a slab in our DFT code, with a search for lower electronic states, 2 runs (112 to 141 atoms): 257 to 351 s each on 16 vCPUs (AMD EPYC).", "optB88-vdW single point on a slab in our DFT code, with a search for lower electronic states, 2 runs (112 to 141 atoms): 103 to 155 s each on 16 vCPUs (AMD EPYC, Intel Xeon).", "RPBE single point on a slab in our DFT code, with a search for lower electronic states, 2 runs (112 to 141 atoms): 89 to 286 s each on 16 vCPUs (Intel Xeon).", "searches for saddles and their ends with a learned potential, and not DFT (141 atoms): 29 s on one shared H100.", "rev-vdW-DF2 force constants of an adsorbate by finite differences in our DFT code, 5 runs (141 atoms): 681 to 3,790 s each on 16 vCPUs (AMD EPYC, Intel Xeon)."]}